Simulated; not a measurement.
{"formula": "Sr2Au4GaAl3", "space_group": "P-4m2", "property": "optical response and colour of a metal", "method": {"name": "r²SCAN", "program": "dft", "known_error": "In our tests on 21 metals, its reflectance near 633 nm missed the measured one by 4 percentage points in the median, but by 19 to 28 in copper, TiN and AuAl₂, and in an earlier test by 38 in VN."}, "notes": ["The spectrum is that of independent particles, without local fields or spin–orbit coupling. The free electrons' damping isn't calculated, but taken as 0.1 eV. The transitions between bands are smeared by 0.1 eV, and their lifetimes, which would smooth peaks and dips, are left out.", "A reflectance is a flat surface's at normal incidence, and the colour is that of its mirror reflection in daylight. They and ε are means over polarisations. The film is free-standing and has that mean ε, and the sunlight is AM1.5G. The sphere is far smaller than the wavelength, and a value for a range is a mean over photon energy.", "r²SCAN puts the filled d bands of Au too high, so any transitions from them begin too low, in a true metal by some tenths of an eV.", "The lowest plasmon is taken as the first energy at which ε₁ rises through zero with an ε₂ under 2, or under 5 if that zero is sharp. The strongest peak of energy loss can lie far higher. Over 8 eV ε₁ often grazes zero, so the plasmon can be many eV wide, and another zero could have counted. Its energy hasn't been tested against measurement."], "structure": {"cell": {"a": 4.492, "c": 10.533}, "sites": [["Sr", "2g", 0, 0.5, 0.2514], ["Au", "1a", 0, 0, 0], ["Au", "1b", 0.5, 0.5, 0], ["Au", "2g", 0, 0.5, 0.6314], ["Ga", "1c", 0.5, 0.5, 0.5], ["Al", "1d", 0, 0, 0.5], ["Al", "2g", 0, 0.5, 0.8762]], "relaxed_in": "r²SCAN", "starting_structure": "a calculated one from the Alexandria database"}, "values": {"unscreened_plasma_energy_of_free_electrons_eV": 4.97, "least_unscreened_plasma_energy_over_polarisations_eV": 3.08, "polarisation_of_plasmon_and_onset": "across c", "lowest_plasmon_eV": 8.67, "interband_onset_eV": null, "reflectance_percent": {"450 nm": 67, "550 nm": 72, "633 nm": 71, "650 nm": 70}, "permittivity_at_633_nm": {"ε1": -14, "ε2": 19}, "interband_ε2": {"0.5 eV": 94, "0.75 eV": 63, "1 eV": 39, "1.25 eV": 31, "1.5 eV": 24, "2 eV": 18, "3 eV": 5.4, "5 eV": 6.1}, "plasmonic_quality_−ε1/ε2_at_633_nm": 0.76, "colour_CIELAB": {"L*": 88, "a*": -2, "b*": 4, "C*": 4}, "sunlight_absorbed_by_an_opaque_piece_percent": 28, "daylight_through_a_10_nm_film_percent": 27, "width_of_hyperbolic_range_eV": 0.0, "absorption_of_a_small_sphere_in_water_um2_per_um3": {"400 to 700 nm": 24, "700 to 1350 nm": 4.0}, "mean_interband_ε2_from_800_to_2500_nm": 47}, "ground_state": {"method": "r²SCAN", "program": "dft", "energy_above_hull_meV_per_atom": 14, "magnetic_order": "none"}, "notes_on_the_results": {"notes": ["The free electrons' plasma energy is 4.97 eV (5.7 across c and 3.1 along c). The plasmon is given for light polarised across c, where the crystal conducts best. That polarisation's ε₁ first rises through zero at 4.66 eV, but with an ε₂ of 4.1 that is too damped to count as a plasmon. With such a loss a zero counts only if its width is under a fifth of its energy, and this one's width is 2.70 eV. The lowest zero that is sharp, or has little loss, is the plasmon at 8.67 eV. By axis, the lowest plasmons are: none under 8 eV (a zero at 4.66 eV is too damped) across c and 3.45 eV (a zero at 0.27 eV is too damped) along c.", "Up to 8 eV, the mean ε₂ of the transitions between bands has a local peak of 6.1 at 5.0 eV. For light polarised across c, the ε₂ of the transitions between bands is already over 1 at 0.3 eV, the lowest energy that is looked at, so no onset is given. A clear window, in which it stays under 1 just above the plasmon, is looked for only where the plasmon lies under 5 eV.", "At 633 nm, depending on the polarisation, it reflects 69% across c and 74% along c, a contrast of 5 points.", "Between 0.5 and 5 eV, a small sphere of it in water absorbs with its most prominent peak at 3.68 eV, where its cross-section for each volume is 82 μm² per μm³ and ε is −3.2 + 3.7i for the polarisation that absorbs most. The sphere's plasmon needs ε₁ near −3.5 and a small ε₂.", "From 3.46 eV to 4.65 eV, ε₁ is negative for one polarisation and positive for another, and that is the widest of several such stretches. But to count as hyperbolic it has to be larger in size than ε₂ in both, and no such range is 0.05 eV wide. Within that stretch it comes nearest at 3.72 eV, where ε is −3.0 + 3.6i across c and 2.4 + 4.1i along c."]}, "run_times": {"this_property": ["r²SCAN single point with independent-particle optics (10 atoms, 294 k-points, 147-point k-mesh for the optics, 134 bands, k·p interpolation between the k-points): 69 s on 4 vCPUs (AMD EPYC)."]}}